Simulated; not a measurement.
{"formula": "K2TlCd2F7", "space_group": "I4/mmm", "property": "band gap", "method": {"name": "HSE06, without phonons or spin–orbit coupling, but for the values that name the coupling", "program": "dft"}, "notes": ["The change that spin–orbit coupling makes to the gap is from HSE06 made self-consistent with it.", "In our tests on five halides of Tl or Pb, HSE06's gap with the coupling was 0.4 to 1.0 eV narrower than the measured one.", "Coordinates of k are in the reciprocal axes of the conventional cell."], "structure": {"cell": {"a": 4.398, "c": 21.972}, "sites": [["K", "4e", 0, 0, 0.1846], ["Tl", "2a", 0, 0, 0], ["Cd", "4e", 0, 0, 0.399], ["F", "2b", 0, 0, 0.5], ["F", "4e", 0, 0, 0.2997], ["F", "8g", 0, 0.5, 0.0998]], "relaxed_in": "r²SCAN", "starting_structure": "a calculated one from the Alexandria database"}, "values": {"band_gap_eV": 5.77, "gap_type": "indirect", "valence_top_at": "zone-boundary point k = (0.5, 0, 0.5)", "conduction_bottom_at": "zone-boundary point k = (0, 0, 1)", "least_direct_gap_eV": 6.04, "least_direct_gap_at": "zone-boundary point k = (0.5, 0, 0.5)", "band_gap_with_spin_orbit_eV": 5.68, "least_direct_gap_with_spin_orbit_eV": 5.79}, "ground_state": {"method": "r²SCAN", "program": "dft", "energy_above_hull_meV_per_atom": 26, "band_gap_eV": 4.55, "band_gap_with_spin_orbit_eV": 4.44, "magnetic_order": "none"}, "notes_on_the_results": {"on_the_method": {"known_error": "In our tests on ten ionic halides to which it gave 4 to 6 eV, HSE06 was 1.1 to 2.6 eV narrower than the measured band gap."}}, "run_times": {"this_property": ["HSE06 single point with band energies, 2 runs (12 atoms, 25 k-points): 6 s (bands at 3 k-points) and 7 s (bands at 5 k-points) on 16 vCPUs (AMD EPYC).", "HSE06+SOC single point with band energies (12 atoms, 25 k-points, bands at 3 k-points): 39 s on 16 vCPUs (AMD EPYC).", "Together these used 14 vCPU-minutes."]}}